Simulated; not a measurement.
{"material": "amorphous SiO₂/largely crystalline HfO₂ with an oxide layer of 75% P and 25% Pa", "family": "dipole layers between amorphous silica and largely crystalline hafnia", "design": {"dopant": "P", "codopant": "Pa", "share": 25}, "added_cations_1e14_per_cm2": {"P": 5.44, "Pa": 1.81}, "method": "Learned potentials made this structure. NEP89 quenched the two films, and PET-MAD relaxed them, and then, with every mass set to 25 u, melted the middle of the stack at 5000 K, held it at 3200 K for 4.5 ps, cooled it to 1400 K in 9 ps and then to 100 K, and relaxed it. r²SCAN at 500 eV (PAW, Γ point, dipole correction) then relaxed it for up to 12 steps, towards 0.12 eV/Å. Atoms tagged 0 stayed where the potentials put them, and those tagged 2 moved as one body. The undoped stacks' and crystalline oxides' values were calculated beforehand in the DFT code, with the same PAW files. A threshold shift is the vacuum step of a blank, which is the same stack with a layer of HfO₂, less this stack's. In trials with P alone, no chain of bonds joined the silica to the hafnia in 3 of 16 cells. The shift of such a cell is that of two separate faces with the oxide between them, and not of a bonded gate stack.", "check_against_measurements": "This method missed its check: for six elements, differences between mean shifts were 0.32 V off, where 0.25 was allowed and predicting no change gives 0.44. That supports a large change's direction, and not its size. The other quantities are unchecked. No measured shift was compared for P. No measured shift was compared for Pa.", "limits": "There is no silicon channel, gate metal or fixed charge, and the layer was put at the interface by hand. The potentials have no explicit long-range electrostatics. PET-MAD's energies favour large dipoles more than r²SCAN's do, so it probably exaggerates differences between layers. The slab's free faces can set its gap. The melt's height is fixed by an assumed volume for each oxide, which the added thickness mostly repeats.", "note": "This is one small glass. Its step scatters from glass to glass by 0.6 to 1.2 V, depending on the layer, so only the mean of many is a prediction. A state's shares are as the DFT code divides it among the atoms, and another division would give other shares.", "zero_of_the_shifts": "The blank only adds HfO₂ to HfO₂, which should shift nothing, yet its vacuum step lies 0.26 ± 0.05 V from that of the stack with no layer, for an unknown cause. So the zero of these shifts is unsure by about that much, and those from the blank were mostly more negative than the measured ones.", "threshold_shift_of_all_cells_V": {"mean": -0.594, "standard_error": 0.094, "cells": 126, "mean_from_the_stack_with_no_layer": -0.326}, "r2SCAN": {"vacuum_step_hafnia_less_silica_eV": -0.585, "slab_gap_eV": 2.823, "highest_filled_state_shares": {"O": 0.94, "Si": 0.0, "Hf": 0.05, "P": 0.0, "Pa": 0.0}, "lowest_empty_state_shares": {"O": 0.09, "Si": 0.0, "Hf": 0.0, "P": 0.0, "Pa": 0.91}, "threshold_shift_V": -0.518, "largest_force_left_eV_per_angstrom": 0.095, "dopants": {"P": {"effective_coordination_number": 3.89, "oxygen_bond_angstrom": 1.536, "share_of_its_oxygens_on_Si": 0.18, "share_of_its_oxygens_on_Hf": 0.5}, "Pa": {"effective_coordination_number": 4.55, "oxygen_bond_angstrom": 2.118, "share_of_its_oxygens_on_Si": 0.2, "share_of_its_oxygens_on_Hf": 0.5}}, "Si_O_Si_bridges": 44, "oxygens_on_one_Si": 8, "O_O_bonds": 0}, "structure_from_the_learned_potentials": {"cell_angstrom": [10.5, 10.5, 30.0], "elements": "O Si O Si O O Si Si O Si O Si O O O O Si O O O O Si Si O O O Si O O O O O Si O O O O Si O O O O Si O O Si Si Si O O O Si O O Si O O O O O O Si Si O O O O O Si Si Si Si O O O O O Hf O Hf O Hf O O O O Hf O O O Hf O O O Hf Hf O O O O O Hf O O O Hf O O O O O Hf Hf Hf Hf Hf Hf O O Hf O O O O Hf Hf O Hf O O Hf O Hf O O O O Hf Hf Hf O O O O O O O P P P O O P O O O O O Pa O O O O O P O P O Pa O O O", "tags": "1100011110000011101010000110011010101000100101000000110010011111111111001212111211112212122112111112212212221221121221222122121222221111221212111111111111111111111111111111", "positions_angstrom": [[5.658, 7.75, 13.782], [7.046, 2.323, 11.08], [5.775, 4.204, 5.424], [0.482, 7.724, 6.067], [7.397, 4.171, 7.434], [5.183, 3.503, 15.455], [5.576, 10.456, 10.755], [0.186, 8.293, 14.048], [6.633, 3.624, 11.843], [7.151, 4.893, 5.987], [1.87, 5.605, 8.303], [2.647, 4.184, 8.313], [4.549, 8.046, 6.325], [10.038, 4.964, 7.299], [7.067, 2.636, 9.506], [6.059, 5.973, 10.995], [5.85, 7.009, 9.792], [0.224, 9.252, 5.523], [7.335, 7.733, 9.695], [6.677, 8.81, 7.438], [5.796, 1.378, 11.412], [1.114, 0.074, 5.976], [10.056, 5.0, 5.668], [2.691, 8.866, 8.228], [0.391, 0.531, 7.344], [2.252, 3.949, 9.964], [6.313, 4.558, 15.001], [0.072, 7.45, 7.643], [1.223, 1.496, 5.194], [10.426, 5.486, 9.824], [0.317, 0.49, 11.87], [8.544, 4.627, 5.163], [3.402, 9.088, 9.672], [0.797, 4.043, 5.187], [3.696, 1.284, 15.223], [3.434, 2.932, 5.478], [6.892, 10.158, 9.839], [5.918, 7.465, 6.956], [4.088, 4.281, 7.578], [10.306, 6.548, 5.185], [2.731, 2.913, 17.789], [8.363, 1.619, 7.529], [0.286, 5.98, 8.323], [0.094, 3.053, 11.111], [2.669, 10.062, 6.029], [9.853, 5.572, 13.041], [9.507, 0.617, 8.151], [7.537, 9.067, 8.784], [5.611, 6.534, 8.248], [2.092, 7.518, 6.015], [8.942, 9.605, 8.256], [4.738, 3.371, 6.381], [8.429, 1.688, 11.64], [9.914, 1.146, 9.576], [7.131, 2.637, 7.918], [1.788, 3.089, 7.441], [0.709, 5.187, 12.198], [5.706, 2.26, 7.152], [6.842, 6.506, 6.019], [8.457, 5.339, 12.248], [4.33, 10.422, 9.732], [9.946, 1.596, 11.093], [6.842, 5.159, 12.166], [4.484, 7.902, 10.065], [6.111, 5.279, 13.589], [1.257, 8.729, 12.919], [1.652, 10.31, 15.218], [2.229, 9.427, 10.73], [1.6, 10.042, 12.087], [0.835, 4.43, 10.736], [1.808, 2.898, 5.803], [3.081, 8.616, 6.663], [5.211, 9.57, 12.111], [2.021, 9.057, 24.833], [5.569, 0.32, 21.099], [5.521, 9.055, 24.829], [5.749, 8.121, 20.822], [0.338, 6.808, 20.74], [0.388, 8.218, 19.131], [3.772, 2.658, 24.395], [6.551, 2.732, 18.299], [3.636, 1.13, 20.576], [7.691, 3.654, 14.919], [1.93, 0.311, 21.324], [3.774, 4.127, 23.004], [7.273, 4.126, 23.013], [7.229, 6.994, 17.26], [2.03, 6.614, 24.777], [1.736, 8.088, 21.351], [0.271, 4.13, 23.016], [7.271, 2.653, 24.4], [5.157, 7.275, 17.963], [4.604, 0.979, 18.741], [9.021, 6.613, 24.784], [3.602, 7.942, 21.096], [0.558, 1.672, 20.745], [3.743, 9.485, 19.871], [7.202, 8.645, 16.055], [1.998, 5.356, 21.251], [2.025, 3.806, 24.825], [7.275, 1.401, 22.813], [6.842, 1.979, 20.207], [3.78, 6.656, 22.819], [0.264, 1.404, 22.818], [8.643, 2.861, 20.273], [5.524, 5.245, 23.301], [0.269, 9.376, 23.019], [7.274, 6.654, 22.822], [7.384, 8.288, 18.9], [3.77, 9.376, 23.012], [9.019, 3.805, 24.833], [10.036, 0.411, 15.827], [3.76, 4.454, 20.536], [3.773, 7.907, 24.406], [5.718, 9.562, 19.348], [0.271, 7.909, 24.412], [9.021, 5.246, 23.309], [2.45, 2.81, 20.755], [5.523, 1.362, 24.765], [7.272, 7.906, 24.409], [3.77, 1.401, 22.813], [9.002, 7.941, 20.813], [7.274, 9.373, 23.015], [5.523, 6.612, 24.778], [9.123, 9.46, 19.355], [0.27, 2.658, 24.403], [5.488, 5.42, 21.198], [5.522, 10.489, 23.296], [0.273, 6.656, 22.827], [9.019, 9.057, 24.837], [2.02, 10.493, 23.302], [5.519, 3.804, 24.826], [7.306, 6.765, 20.654], [4.413, 4.81, 18.443], [7.597, 5.666, 18.9], [0.233, 5.665, 18.938], [2.02, 1.366, 24.77], [9.02, 10.493, 23.303], [9.163, 4.368, 19.06], [2.024, 5.246, 23.303], [5.006, 2.818, 20.61], [9.018, 1.363, 24.776], [7.404, 0.261, 19.308], [9.641, 0.246, 20.787], [9.086, 5.411, 21.059], [2.619, 0.511, 12.994], [1.716, 0.973, 19.034], [9.178, 3.649, 15.369], [1.439, 2.161, 18.076], [2.922, 0.215, 14.526], [0.389, 2.946, 18.967], [6.455, 5.633, 16.147], [6.816, 10.087, 15.82], [0.771, 1.747, 16.81], [9.826, 9.836, 17.48], [9.287, 3.993, 16.853], [5.712, 10.47, 16.801], [9.881, 4.769, 14.504], [4.886, 2.274, 17.132], [3.423, 6.576, 19.612], [9.808, 7.121, 13.392], [3.871, 9.419, 14.323], [2.864, 6.476, 17.2], [7.934, 0.596, 15.858], [4.002, 6.283, 18.186], [6.24, 10.197, 14.312], [5.274, 9.132, 13.611], [0.977, 7.617, 15.303], [0.645, 7.19, 17.307], [9.194, 6.893, 16.894], [9.727, 2.314, 14.929], [9.745, 9.507, 14.47]]}, "structure_after_r2SCAN": {"cell_angstrom": [10.5, 10.5, 30.0], "elements": "O Si O Si O O Si Si O Si O Si O O O O Si O O O O Si Si O O O Si O O O O O Si O O O O Si O O O O Si O O Si Si Si O O O Si O O Si O O O O O O Si Si O O O O O Si Si Si Si O O O O O Hf O Hf O Hf O O O O Hf O O O Hf O O O Hf Hf O O O O O Hf O O O Hf O O O O O Hf Hf Hf Hf Hf Hf O O Hf O O O O Hf Hf O Hf O O Hf O Hf O O O O Hf Hf Hf O O O O O O O P P P O O P O O O O O Pa O O O O O P O P O Pa O O O", "tags": "1100011110000011101010000110011010101000100101000000110010011111111111001212111211112212122112111112212212221221121221222122121222221111221212111111111111111111111111111111", "positions_angstrom": [[5.814, 7.931, 13.914], [7.126, 2.36, 11.084], [5.775, 4.204, 5.424], [0.482, 7.724, 6.067], [7.397, 4.171, 7.434], [5.352, 3.996, 15.471], [5.656, 10.521, 10.74], [0.413, 8.444, 13.957], [6.89, 3.678, 11.891], [7.151, 4.893, 5.987], [1.87, 5.605, 8.303], [2.647, 4.184, 8.313], [4.549, 8.046, 6.325], [10.038, 4.964, 7.299], [7.104, 2.684, 9.508], [6.093, 5.933, 10.93], [5.847, 7.016, 9.785], [0.224, 9.252, 5.523], [7.325, 7.748, 9.698], [6.677, 8.81, 7.438], [5.822, 1.468, 11.37], [1.114, 0.074, 5.976], [10.056, 5.0, 5.668], [2.691, 8.866, 8.228], [0.391, 0.531, 7.344], [2.266, 3.94, 9.949], [6.601, 4.87, 14.954], [0.072, 7.45, 7.643], [1.223, 1.496, 5.194], [10.425, 5.497, 9.813], [0.448, 0.621, 11.885], [8.544, 4.627, 5.163], [3.457, 9.135, 9.642], [0.797, 4.043, 5.187], [4.026, 1.586, 15.004], [3.434, 2.932, 5.478], [6.959, 10.202, 9.823], [5.918, 7.465, 6.956], [4.088, 4.281, 7.578], [10.306, 6.548, 5.185], [2.997, 3.153, 17.458], [8.363, 1.619, 7.529], [0.286, 5.98, 8.323], [0.041, 3.122, 11.07], [2.669, 10.062, 6.029], [9.978, 5.773, 12.923], [9.507, 0.617, 8.151], [7.537, 9.067, 8.784], [5.611, 6.534, 8.248], [2.092, 7.518, 6.015], [8.942, 9.605, 8.256], [4.738, 3.371, 6.381], [8.469, 1.623, 11.613], [9.965, 1.135, 9.567], [7.131, 2.637, 7.918], [1.788, 3.089, 7.441], [0.823, 5.254, 12.138], [5.706, 2.26, 7.152], [6.842, 6.506, 6.019], [8.599, 5.563, 12.092], [4.437, 10.431, 9.682], [9.99, 1.624, 11.074], [7.009, 5.247, 12.085], [4.488, 7.916, 10.066], [6.334, 5.484, 13.507], [1.548, 8.911, 12.91], [1.915, 10.685, 15.137], [2.297, 9.594, 10.656], [1.772, 10.223, 12.044], [0.86, 4.454, 10.712], [1.808, 2.898, 5.803], [3.081, 8.616, 6.663], [5.387, 9.614, 12.096], [2.488, 9.537, 24.74], [6.049, 0.801, 20.967], [5.988, 9.535, 24.736], [6.208, 8.596, 20.71], [0.8, 7.268, 20.658], [0.857, 8.723, 19.106], [4.239, 3.137, 24.302], [6.858, 3.122, 18.04], [4.116, 1.58, 20.51], [7.859, 3.795, 14.899], [2.395, 0.782, 21.225], [4.241, 4.607, 22.911], [7.74, 4.606, 22.92], [7.666, 7.322, 17.187], [2.497, 7.094, 24.684], [2.21, 8.546, 21.274], [0.738, 4.61, 22.923], [7.738, 3.133, 24.306], [5.58, 7.559, 17.796], [4.996, 1.429, 18.636], [9.488, 7.093, 24.691], [4.065, 8.39, 21.002], [1.026, 2.114, 20.656], [4.202, 9.944, 19.785], [7.576, 8.918, 15.921], [2.453, 5.818, 21.157], [2.492, 4.286, 24.732], [7.742, 1.881, 22.72], [7.243, 2.459, 19.943], [4.247, 7.135, 22.725], [0.731, 1.884, 22.725], [8.978, 3.383, 20.058], [5.991, 5.724, 23.208], [0.736, 9.855, 22.926], [7.741, 7.133, 22.729], [7.799, 8.7, 18.773], [4.237, 9.855, 22.919], [9.486, 4.284, 24.74], [10.304, 0.681, 15.673], [4.2, 4.912, 20.442], [4.24, 8.386, 24.312], [6.161, 10.011, 19.214], [0.738, 8.389, 24.319], [9.488, 5.725, 23.215], [2.919, 3.26, 20.568], [5.99, 1.841, 24.672], [7.739, 8.385, 24.316], [4.237, 1.88, 22.72], [9.427, 8.414, 20.709], [7.741, 9.853, 22.921], [5.99, 7.091, 24.685], [9.532, 9.882, 19.273], [0.737, 3.137, 24.31], [5.952, 5.903, 21.094], [5.989, 10.969, 23.202], [0.74, 7.136, 22.734], [9.486, 9.536, 24.744], [2.487, 10.972, 23.208], [5.986, 4.283, 24.732], [7.721, 7.204, 20.571], [4.663, 5.163, 18.303], [7.975, 6.056, 18.848], [0.72, 6.182, 18.827], [2.487, 1.845, 24.676], [9.487, 10.973, 23.209], [9.63, 4.876, 18.918], [2.492, 5.726, 23.21], [5.462, 3.296, 20.482], [9.485, 1.842, 24.683], [7.849, 0.693, 19.14], [10.076, 0.738, 20.634], [9.575, 5.88, 20.954], [2.838, 0.724, 12.857], [2.024, 1.344, 18.909], [9.369, 3.891, 15.294], [1.707, 2.498, 17.938], [3.183, 0.516, 14.395], [0.814, 3.407, 18.866], [7.0, 5.979, 15.99], [7.108, 10.333, 15.726], [0.868, 2.034, 16.796], [10.218, 10.009, 17.294], [9.535, 4.262, 16.76], [6.048, 10.705, 16.764], [9.943, 5.048, 14.4], [5.154, 2.62, 16.992], [3.89, 7.018, 19.518], [10.022, 7.341, 13.198], [4.058, 9.667, 14.286], [3.211, 6.964, 17.13], [8.213, 0.86, 15.708], [4.366, 6.672, 18.069], [6.445, 10.406, 14.244], [5.461, 9.3, 13.632], [1.204, 7.752, 15.193], [1.032, 7.801, 17.258], [9.63, 7.172, 16.919], [9.985, 2.599, 14.807], [10.026, 9.698, 14.386]]}, "run_times": ["melt and quench of 2 cells with the learned potential PET-MAD, 64 runs (172 atoms): 2,131 to 17,304 s each on 4 vCPUs (AMD EPYC, Intel Xeon).", "r²SCAN relaxation, 128 runs (172 atoms): 285 to 2,963 s each on 16 vCPUs (AMD EPYC, Intel Xeon).", "HSE06 single point, 4 runs (172 atoms): 396 to 627 s each on 16 vCPUs (AMD EPYC)."]}